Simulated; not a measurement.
{"formula": "Na2NpPuCl8", "space_group": "P2/m", "property": "relaxed structure and formation energy", "method": {"name": "r²SCAN+rVV10", "program": "dft", "known_error": "On compounds of Pa to Cm in our tests, with or without rVV10, it missed over 50 measured formation enthalpies by 0.07 to 0.08 eV per atom and 147 volumes by 2.2% on average."}, "notes": ["A learned potential took the relaxation's first steps, and DFT finished it. No distortion of lower symmetry was looked for, except any that an order of spins or orbitals brings, so the crystal may be unstable against one.", "The hull is built from a list of measured and predicted phases of these elements, in the same method. Most of those were relaxed by a learned potential and then loosely by DFT, which in a few left the potential's cell as it was.", "In our tests the cohesive energies of Th to Cm missed by up to 1 eV per atom.", "The density takes Pu's mass number as 244.", "A label such as Cl1 counts that element's sites, in the structure's order.", "Our list of phases has no other structure of this formula, so none was compared.", "A partly filled 5f shell has several states in r²SCAN, and a calculation can end in one that is up to 0.1 eV per atom above the lowest, with another gap and another ranking of the magnetic orders.", "The moments on neptunium and plutonium are the spins alone, without the orbital moment, which opposes the spin and is usually as large or larger. The real moments on neptunium and plutonium, and their order, may be quite different, or they may vanish. With five 5f electrons plutonium's real moment is about 1 μB at most, and with six it is zero, so a larger spin here doesn't mean a larger real moment.", "Neptunium and plutonium have no stable isotopes, so this crystal is radioactive.", "r²SCAN+rVV10 can choose the wrong magnetic order, or give one to a crystal that really has none."], "caution": "Some of these results are doubtful; see the notes after them.", "structure": {"cell": {"a": 6.231, "b": 8.491, "c": 6.393, "beta": 91.64}, "sites": [["Na", "2i", 0, 0.2507, 0], ["Np", "1g", 0.5, 0, 0.5], ["Pu", "1h", 0.5, 0.5, 0.5], ["Cl", "2m", 0.2381, 0, 0.1568], ["Cl", "2n", 0.2387, 0.5, 0.1625], ["Cl", "4o", 0.2673, 0.2508, 0.6545]], "relaxed_in": "r²SCAN+rVV10", "before_relaxation": {"source": "a calculated one from the Alexandria database", "space_group": "P2/m", "cell": {"a": 6.524, "b": 8.452, "c": 6.635, "beta": 93.39}, "sites": [["Na", "2i", 0, 0.252, 0], ["Np", "1g", 0.5, 0, 0.5], ["Pu", "1h", 0.5, 0.5, 0.5], ["Cl", "2m", 0.2202, 0, 0.1894], ["Cl", "2n", 0.2168, 0.5, 0.1883], ["Cl", "4o", 0.2975, 0.2458, 0.6703]]}}, "values": {"formation_energy_eV_per_atom": -2.323, "energy_above_hull_meV_per_atom": 75, "cohesive_energy_eV_per_atom": 4.1, "band_gap_eV": 0.67, "gap_is_direct": true, "least_direct_gap_eV": 0.67, "density_g_per_cm3": 3.98, "volume_Å3_per_atom": 28.17, "magnetic_order": "ferromagnetic", "kind_of_order_is_decided_in_this_method": false, "net_moment_μB_per_formula_unit": 9.0, "dimensions_of_bonding": 3, "is_polar": false, "nearest_neighbours_Å": {"Pu–Cl": 2.67, "Np–Cl": 2.7, "Na–Cl": 2.77}, "neighbours": {"Na": "6 Cl (4 at 2.77 and 2 at 2.80 Å) [NaCl₆ octahedron, angles 79 to 100°]", "Np": "6 Cl (2 at 2.70 and 4 at 2.77 Å) [NpCl₆ octahedron, angles 80 to 100°]", "Pu": "6 Cl (2 at 2.67 and 4 at 2.76 Å) [PuCl₆ octahedron, angles 80 to 100°]", "Cl1": "1 Np at 2.70 Å and 2 Na at 2.77 Å", "Cl2": "1 Pu at 2.67 Å and 2 Na at 2.77 Å", "Cl3": "1 Pu at 2.76 Å, 1 Np at 2.77 Å and 1 Na at 2.80 Å"}, "lowest_mixture_of_other_formulas": [{"formula": "NaCl", "space_group": "Fm-3m", "share_of_atoms": 0.333, "formation_energy_eV_per_atom": -2.147, "structure_is_from": "the Materials Project"}, {"formula": "NpCl3", "space_group": "P6_3/m", "share_of_atoms": 0.333, "formation_energy_eV_per_atom": -2.533, "structure_is_from": "the Materials Project"}, {"formula": "PuCl3", "space_group": "P6_3/m", "share_of_atoms": 0.333, "formation_energy_eV_per_atom": -2.514, "structure_is_from": "the Materials Project"}], "energy_above_that_mixture_meV_per_atom": 75}, "notes_on_the_results": {"notes": ["Through its 6 Cl, Na shares edges with 2 Na, and corners with 4 Np and 4 Pu. Through its 6 Cl, Np shares edges with 2 Pu, and corners with 8 Na. Through its 6 Cl, Pu shares edges with 2 Np, and corners with 8 Na.", "The formation energy is relative to bcc Na, α-Np, distorted δ-Pu (not its usual form, antiferromagnetic in r²SCAN+rVV10, unlike the real metal) and Cl₂ molecules.", "The magnetic order is undecided, since the runs disagree on how the lowest states rank.", "The magnetic order is in doubt, since the runs that ranked the orders may have filled the orbitals differently.", "The band gap is direct, at Γ. Both edges of the gap belong to the majority spin. The valence bands are as high at the zone-boundary point k = (0, 0.5, 0), to within 0.01 eV. The conduction bands are as low at the zone-boundary point k = (0.5, 0, 0), to within 0.01 eV. r²SCAN puts the filled 5f levels of neptunium and plutonium too high and the empty ones too low, so the real gap may be much wider than r²SCAN's, as it was by 1.5 to 2 eV in our tests of three dioxides. Here k is in the reciprocal axes of the conventional cell.", "Its bands and formation energy have no values with spin–orbit coupling, since the further runs for that didn't find the crystal's gap again, even without the coupling. In r²SCAN+rVV10 their gaps are 0.40 eV with it and 0.50 eV without it, on their own k-mesh."]}, "run_times": {"relaxation_and_ground_state": ["The learned potential PET-OMat, first guess at the structure, which DFT may not use (12 atoms): 8 s on 4 vCPUs (Intel Xeon).", "r²SCAN+rVV10 single point (12 atoms, 36 k-points, spin-polarised): 2.2 min on 4 vCPUs (Intel Xeon).", "r²SCAN+rVV10 single point, 22 runs (spin-polarised): from 30 s (12 atoms, 72 k-points, light settings) to 9.9 min (24 atoms, 72 k-points) on 16 vCPUs, summing to 59 min.", "r²SCAN+rVV10 relaxation, 2 runs (spin-polarised): 3.6 min (24 atoms, 30 k-points, 5 steps) and 7.1 min (12 atoms, 60 k-points, 9 steps) on 16 vCPUs (Intel Xeon).", "r²SCAN+rVV10 relaxation, 2 runs (24 atoms, spin-polarised): 12 min (72 k-points, 4 steps) and 15 min (30 k-points, 7 steps) on 32 vCPUs (Intel Xeon).", "r²SCAN+rVV10 single point with band energies, 3 runs (12 atoms, spin-polarised): from 64 s (36 k-points, bands at 19 k-points) to 4.1 min (108 k-points, bands at 147 k-points) on 16 vCPUs (Intel Xeon), summing to 6.8 min.", "r²SCAN+rVV10+SOC single point with band energies, 2 runs (12 atoms, 36 k-points): 6.1 min (bands at 19 k-points) and 15 min (with a search for the band edges over many further k-points) on 16 vCPUs (Intel Xeon).", "Together these used 40 vCPU-hours."]}}